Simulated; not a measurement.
{"formula": "Sb4(P2Se6)3", "space_group": "P2_1/c", "property": "orbital make-up of the electronic states", "method": {"name": "r²SCAN+rVV10, with Löwdin's projections of the states", "program": "our DFT code", "known_error": "In our tests on 61 crystals, our DFT code and VASP agreed within 0.05 eV on a centre and 1 point on a share nine times in ten, but another choice of orbitals often changes a share by 10 to 60% of itself, and typically moves a centre by 0.1 eV, or by 0.3 for an early metal's d and 0.7 for a metal's p."}, "notes": ["Our DFT code projects the states on free atoms' orbitals, made orthogonal by Löwdin's method, and our own script averages over energy, so counts and shares are approximate.", "A shell's centre is the mean energy of the middle 80% of its filled states, over all its element's atoms, and its marks are the means around their 10% and 90% points. Its count includes its share of the bonds, so a formally empty shell has one too.", "Energies are from the valence-band top, and states are counted down to −17 eV. A shell may have gaps between its marks, so its centre is a mean and needn't be a level. Weight in a distant band can pull a mark far out, and the centre too.", "The shares of the highest filled and the lowest empty state are means over any states that are degenerate with them. Those within 0.3 eV can differ, since a flatter band nearby can outweigh that state.", "The rest of the states lies in shells that aren't named, such as most elements' outer s, or in no orbital, as between the atoms.", "These states are calculated without spin–orbit coupling, which would split Sb 5p and Se 4p.", "The remaining notes are on the crystal's structure and ground state.", "The gap in r²SCAN+rVV10 is typically 20 to 30% too narrow, by our tests."], "structure": {"cell": {"a": 9.553, "b": 7.49, "c": 22.884, "beta": 113.64}, "sites": [["Sb", "4e", 0.0531, 0.0906, 0.343], ["Sb", "4e", 0.3896, 0.2129, 0.6422], ["P", "4e", 0.0752, 0.0704, 0.1439], ["P", "4e", 0.2472, 0.6491, 0.6856], ["P", "4e", 0.4229, 0.5477, 0.9513], ["Se", "4e", 0.1255, 0.1526, 0.0608], ["Se", "4e", 0.1483, 0.0537, 0.8811], ["Se", "4e", 0.1491, 0.2258, 0.7176], ["Se", "4e", 0.1578, 0.6498, 0.1077], ["Se", "4e", 0.1985, 0.5766, 0.9575], ["Se", "4e", 0.2242, 0.7487, 0.2698], ["Se", "4e", 0.4327, 0.1423, 0.3829], ["Se", "4e", 0.4739, 0.5356, 0.7025], ["Se", "4e", 0.4823, 0.1834, 0.053]], "relaxed_in": "r²SCAN+rVV10", "starting_structure": "a calculated one from the Materials Project"}, "values": {"filled_shells": {"Sb 5s": {"electrons_per_atom": 1.9, "centre_eV": -8.12, "lower_mark_eV": -12.0, "upper_mark_eV": -1.5}, "Sb 5p": {"electrons_per_atom": 2.4, "centre_eV": null, "lower_mark_eV": null, "upper_mark_eV": -1.6}, "P 3p": {"electrons_per_atom": 3.0, "centre_eV": null, "lower_mark_eV": null, "upper_mark_eV": -2.5}, "Se 4p": {"electrons_per_atom": 4.4, "centre_eV": -2.31, "lower_mark_eV": -6.2, "upper_mark_eV": -0.4}}, "shares_within_0.3_eV_of_the_valence_band_top_percent": {"Se 4p": 88, "Sb 5s": 5, "Sb 5p": 2, "P 3p": 2, "the rest": 3}, "shares_within_0.3_eV_of_the_conduction_band_bottom_percent": {"Sb 5p": 40, "Se 4p": 35, "P 3p": 8, "the rest": 16}, "shares_of_the_highest_filled_state_percent": {"Se 4p": 88, "Sb 5s": 4, "Sb 5p": 3, "P 3p": 1, "the rest": 4}, "shares_of_the_lowest_empty_state_percent": {"Sb 5p": 48, "Se 4p": 26, "P 3p": 13, "the rest": 13}}, "ground_state": {"method": "r²SCAN+rVV10", "program": "our DFT code", "energy_above_hull_meV_per_atom": 0, "magnetic_order": "none"}, "notes_on_the_results": {"notes": ["Part of Sb 5p lies far down, among the s bands, which pull its lower mark down to −10.3 eV, and can pull its centre too, which comes out at −3.63 eV, so neither is given as a value.", "Part of P 3p lies far down, among the s bands, which pull its lower mark down to −13.2 eV, and can pull its centre too, which comes out at −6.40 eV, so neither is given as a value."]}, "run_times": {"this_property": ["Our DFT code, r²SCAN+rVV10 single point with density of states (56 atoms, 36 k-points, 144-point k-mesh for the density of states): 21 min on 16 vCPUs (AMD EPYC)."]}}